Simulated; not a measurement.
{"material": "amorphous Sn₄₂Zn₄₀Ga₁₈ oxide", "family": "amorphous oxide semiconductors", "design": {"base": "Sn", "second": "Zn", "second_percent": 40, "third": "Ga", "third_percent": 18, "fourth": null, "fourth_percent": 0}, "nominal_atomic_percent": {"Ga": 7.17, "O": 60.16, "Sn": 16.73, "Zn": 15.94}, "method": "One cell of this glass, which learned potentials quenched from the melt and DFT then relaxed. One cell's values scatter about the glass's. Springs kept the hot anions from pairing. So fast a quench leaves more disorder than a real glass has, and the composition may really crystallise or unmix. VASP then calculated the cells in r²SCAN+rVV10 at one k-point, without spin. A cell counts as relaxed if no force is over 0.15 eV/Å. A learned potential proposes how the ions follow a strain or a field, and directions in which it slides are pinned. That can leave one cell's modulus a fifth too high. The moduli are Voigt's averages, an upper bound. Neighbours are counted within 1.32 times the cation's usual distance to its three nearest anions, and their means are over the cations. The mean bond length averages each kind of bond's median. The formation energy is from the elements' crystals and molecules, whose runs had their own cutoff and k-meshes, with no correction. The electrons' responses are plain r²SCAN's. ε∞ is from our DFT code, by perturbation theory on a 3×3×3 mesh, with the cells as VASP had relaxed them. The ions' part of κ is VASP's, with Born charges from a finite field at one k-point. The spectrum is VASP's, of independent electrons on a 3×3×3 mesh, with the empty bands raised by HSE06's shift. Tauc's line is fitted where α is 30,000 to 200,000 per cm, and no gap is given where it ends well below the cells' lowest transitions. The index is at 633 nm, from our DFT code's ε∞, with that spectrum's dispersion.", "check_against_measurements": {"summary": "Against measurements on dense films and bulk glasses of oxides and oxynitrides, this method's mean error, and its root-mean-square error in a change, were: density 1% low and 5% (45 cases); Young's modulus 18% low and 21% (29 cases); index 1% high and 3% (34 cases); dielectric constant κ 3% low and 37% (76 cases); Tauc gap 13% low and 23% (31 cases, and 1 with no value). Over amorphous materials of all sorts, they were 1% high and 2% for 50 bond lengths, and 1% high and 13% for 53 coordination numbers. No formation energy or thermal conductivity was compared. Those cases had ε∞ from VASP's finite field at one k-point, so the index and κ with our DFT code's ε∞ haven't been compared with measurements.", "properties": {"density": {"bar": "met", "least_change_taken_as_resolved": "12%"}, "Young's modulus": {"bar": "missed, with an error in a change of 21% (23% among films), against a bar of 11% and 64% for predicting no change", "least_change_taken_as_resolved": "26%"}, "refractive index": {"bar": "missed, with an error in a change of 4.1% among films, against a bar of 3.5% and 19% for predicting no change", "least_change_taken_as_resolved": "7%"}, "dielectric constant κ": {"bar": "missed, with an error in a change of 37% (45% among films), against a bar of 15% and 90% for predicting no change", "least_change_taken_as_resolved": "57%"}, "mean bond length": {"bar": "missed, with an error in a change of 2.7% among films, against a bar of 2% and 22% for predicting no change", "least_change_taken_as_resolved": "4%"}, "mean coordination number": {"bar": "missed, with an error in a change of 13% (15% among films), against a bar of 10% and 69% for predicting no change", "least_change_taken_as_resolved": "17%"}}}, "atoms_in_the_cell": {"Ga": 6, "O": 59, "Sn": 17, "Zn": 16}, "density_g_per_cm3": 6.09, "youngs_modulus_gpa": 99.132, "mean_coordination": 5.0, "mean_bond_length_angstrom": 2.017, "formation_energy_ev_per_atom": -1.723, "static_dielectric_constant": 14.909, "refractive_index": 2.101, "bulk_modulus_gpa": 90.261, "shear_modulus_gpa": 37.637, "electronic_dielectric_constant": 4.193, "hse06_gap_between_levels_at_gamma_ev": 2.521, "failures": [], "structure_from_the_learned_potential": {"cubic_cell_side_angstrom": 10.685, "positions_angstrom": {"Ga": [[5.049, 8.72, 0.648], [0.645, 7.467, 0.63], [6.351, 6.049, 10.442], [2.577, 10.5, 6.419], [2.086, 1.531, 3.951], [5.577, 3.571, 5.633]], "O": [[4.604, 7.1, 4.217], [3.942, 4.46, 5.367], [10.22, 8.044, 9.941], [9.088, 9.126, 2.569], [0.24, 8.479, 4.138], [2.791, 2.735, 2.844], [8.447, 2.937, 4.151], [8.211, 5.951, 10.629], [2.647, 1.469, 5.683], [10.68, 1.631, 7.228], [0.565, 6.348, 8.067], [3.929, 9.493, 10.041], [7.751, 1.024, 2.757], [2.169, 6.814, 10.512], [1.054, 3.657, 5.312], [9.979, 5.858, 4.756], [3.724, 8.218, 1.854], [2.761, 7.948, 7.71], [5.781, 4.516, 3.493], [5.301, 7.306, 6.937], [4.866, 2.741, 7.219], [3.163, 9.06, 5.393], [9.135, 4.21, 7.966], [6.905, 4.741, 5.991], [5.28, 2.615, 1.325], [3.947, 10.68, 7.658], [10.31, 0.624, 1.432], [5.319, 5.845, 1.254], [6.29, 9.65, 7.546], [10.648, 3.896, 2.524], [8.479, 10.154, 5.322], [6.471, 1.752, 9.311], [0.201, 1.083, 3.905], [10.663, 5.035, 10.364], [1.105, 9.164, 1.168], [10.514, 6.598, 2.055], [5.466, 10.407, 1.385], [7.694, 1.508, 6.95], [8.28, 3.24, 1.435], [5.904, 9.755, 4.019], [7.469, 7.428, 4.56], [3.335, 5.206, 7.755], [2.497, 5.451, 2.712], [7.849, 9.909, 0.184], [8.138, 7.15, 8.006], [9.644, 1.695, 9.794], [9.005, 9.91, 8.448], [3.309, 4.279, 10.322], [1.472, 3.441, 8.237], [8.135, 5.761, 2.792], [6.204, 4.961, 9.01], [6.521, 8.018, 1.82], [2.435, 10.488, 3.201], [5.851, 7.825, 9.8], [2.283, 1.552, 10.565], [0.816, 9.705, 6.726], [1.907, 6.389, 5.321], [0.868, 10.375, 9.379], [5.862, 2.108, 4.536]], "Sn": [[0.401, 9.984, 2.839], [9.615, 2.132, 2.641], [4.029, 9.099, 3.608], [3.71, 6.416, 6.109], [6.197, 6.479, 3.098], [1.886, 5.253, 9.217], [1.004, 5.107, 3.946], [9.46, 6.011, 8.94], [6.636, 2.848, 2.734], [4.509, 8.709, 8.274], [9.714, 10.31, 10.338], [7.229, 9.842, 2.243], [9.632, 0.036, 6.8], [5.806, 0.981, 7.613], [9.376, 4.992, 1.31], [0.856, 1.773, 9.162], [9.269, 7.396, 3.613]], "Zn": [[3.833, 4.246, 3.393], [2.354, 10.287, 0.1], [4.598, 3.998, 8.836], [3.275, 2.83, 0.957], [7.586, 1.226, 4.962], [7.548, 8.745, 9.013], [8.239, 2.586, 8.659], [2.702, 3.331, 6.515], [5.844, 1.142, 0.233], [1.303, 8.125, 5.668], [3.403, 6.269, 1.229], [8.427, 4.731, 4.888], [10.545, 3.632, 6.81], [6.739, 5.971, 7.417], [0.979, 8.39, 8.488], [6.818, 8.919, 5.638]]}}, "structure_relaxed_by_dft": {"cubic_cell_side_angstrom": 10.647, "positions_angstrom": {"Ga": [[5.011, 8.678, 0.654], [0.658, 7.442, 0.634], [6.339, 6.017, 10.404], [2.552, 10.441, 6.407], [2.035, 1.561, 3.973], [5.554, 3.551, 5.607]], "O": [[4.586, 7.072, 4.203], [3.919, 4.445, 5.346], [10.168, 8.016, 9.914], [9.055, 9.085, 2.55], [0.244, 8.434, 4.13], [2.768, 2.732, 2.84], [8.407, 2.924, 4.135], [8.2, 5.945, 10.578], [2.645, 1.456, 5.687], [0.012, 1.631, 7.192], [0.571, 6.353, 8.002], [3.931, 9.494, 10.002], [7.722, 1.015, 2.738], [2.181, 6.831, 10.438], [1.058, 3.599, 5.246], [9.948, 5.831, 4.751], [3.68, 8.167, 1.849], [2.754, 7.928, 7.691], [5.772, 4.491, 3.503], [5.301, 7.304, 6.892], [4.831, 2.729, 7.198], [3.143, 9.001, 5.377], [9.116, 4.212, 7.923], [6.886, 4.71, 5.991], [5.25, 2.606, 1.306], [3.94, 10.643, 7.625], [10.285, 0.637, 1.432], [5.313, 5.793, 1.259], [6.279, 9.622, 7.545], [10.621, 3.865, 2.49], [8.436, 10.082, 5.297], [6.432, 1.765, 9.275], [0.158, 1.068, 3.931], [0.005, 5.027, 10.314], [1.09, 9.148, 1.163], [10.493, 6.558, 2.056], [5.421, 10.367, 1.412], [7.675, 1.504, 6.918], [8.239, 3.23, 1.412], [5.879, 9.709, 4.02], [7.443, 7.38, 4.55], [3.37, 5.22, 7.741], [2.492, 5.443, 2.689], [7.802, 9.889, 0.186], [8.118, 7.15, 7.951], [9.611, 1.713, 9.765], [8.976, 9.891, 8.425], [3.302, 4.307, 10.308], [1.484, 3.449, 8.19], [8.113, 5.735, 2.764], [6.215, 4.911, 8.977], [6.496, 7.977, 1.807], [2.415, 10.466, 3.206], [5.812, 7.776, 9.765], [2.294, 1.567, 10.506], [0.787, 9.666, 6.704], [1.895, 6.345, 5.302], [0.873, 10.35, 9.343], [5.825, 2.075, 4.513]], "Sn": [[0.398, 9.949, 2.846], [9.57, 2.124, 2.632], [3.998, 9.069, 3.591], [3.704, 6.403, 6.073], [6.175, 6.447, 3.09], [1.895, 5.263, 9.157], [1.001, 5.082, 3.915], [9.439, 6.012, 8.887], [6.602, 2.83, 2.714], [4.5, 8.684, 8.247], [9.678, 10.282, 10.309], [7.194, 9.798, 2.243], [9.577, 0.053, 6.767], [5.788, 0.982, 7.578], [9.35, 4.967, 1.286], [0.857, 1.781, 9.12], [9.237, 7.36, 3.6]], "Zn": [[3.826, 4.237, 3.375], [2.354, 10.262, 0.109], [4.596, 3.961, 8.825], [3.258, 2.832, 0.963], [7.541, 1.185, 4.927], [7.525, 8.718, 9.001], [8.192, 2.616, 8.642], [2.715, 3.296, 6.502], [5.811, 1.11, 0.225], [1.258, 8.058, 5.692], [3.397, 6.185, 1.173], [8.398, 4.708, 4.886], [10.518, 3.609, 6.756], [6.717, 5.958, 7.392], [0.976, 8.392, 8.473], [6.766, 8.847, 5.65]]}}, "run_times": ["r²SCAN response to a field in our DFT code, 4 runs (98 to 103 atoms): 26 to 36 s each on one H100."]}